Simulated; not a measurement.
{"formula": "ZrCu", "space_group": "Cm", "property": "magnetic ordering temperature, exchange couplings and magnons", "method": {"name": "r²SCAN linear response, with a classical Monte Carlo", "program": "The DFT code and UppASD 6.0.2"}, "notes": ["The spins are turned slightly, with all the electrons free to relax, and the energy is mapped on E = −Σ J e·e over pairs of unit vectors, so a positive J favours parallel spins.", "The Curie–Weiss temperature is much rougher than an ordering temperature, and can have the wrong sign where couplings compete.", "A coupling's neighbours are the number of such pairs that an atom of its first site has, on average.", "An element's sites are numbered as they come in the structure."], "caution": "Some of these results are doubtful; see the notes after them.", "structure": {"cell": {"a": 6.576, "b": 8.227, "c": 5.266, "beta": 102.91}, "sites": [["Zr", "2a", 0, 0, 0], ["Zr", "2a", 0.4975, 0, 0.0308], ["Zr", "4b", 0.1342, 0.2785, 0.6104], ["Cu", "2a", 0.3053, 0, 0.4727], ["Cu", "2a", 0.8922, 0, 0.4579], ["Cu", "4b", 0.2866, 0.2505, 0.1701]], "relaxed_in": "r²SCAN", "starting_structure": "a calculated one from the Materials Project"}, "values": {"curie_temperature_K": 6.2, "mean_field_temperature_K": 8.1, "curie_weiss_temperature_K": 7.9, "model_keeps_the_order": true, "magnon_bandwidth_meV": 38, "mean_spins_with_what_they_induce_μB": {"Zr1": 0.21, "Zr2": 0.17}, "chief_couplings": [{"pair": "Zr1–Zr2", "distance_Å": 3.24, "neighbours": 1, "J_meV": 0.83}, {"pair": "Zr1–Zr2", "distance_Å": 3.34, "neighbours": 1, "J_meV": -0.01}, {"pair": "Zr1–Zr2", "distance_Å": 4.12, "neighbours": 2, "J_meV": -0.06}, {"pair": "Zr1–Zr2", "distance_Å": 5.43, "neighbours": 1, "J_meV": 0.19}, {"pair": "Zr1–Zr1", "distance_Å": 5.27, "neighbours": 6, "J_meV": 0.14}, {"pair": "Zr2–Zr2", "distance_Å": 5.27, "neighbours": 6, "J_meV": 0.05}, {"pair": "Zr2–Zr2", "distance_Å": 6.91, "neighbours": 4, "J_meV": -0.07}]}, "ground_state": {"method": "r²SCAN", "program": "dft", "energy_above_hull_meV_per_atom": 21, "magnetic_order": "ferromagnetic", "kind_of_order_is_decided_in_this_method": false}, "notes_on_the_results": {"notes": ["No d or f shell in it has a moment of over 0.25 μB, so the model takes the atoms with the largest moments for its spins. Such moments needn't act as rigid spins, so its temperatures may be far off.", "In this calculation it is a metal.", "All of one atom's couplings add up to: Zr1 +2.52, Zr2 +1.37 meV. The model fades them out between 12 and 24 Å, and each sum is of the faded ones, though the chief couplings are given whole. Couplings that aren't listed change these sums markedly.", "In the model this order is stable against every small turn, so no spiral, canting or other order lies lower.", "Moments this small change their size as they turn, which the model leaves out, so the temperatures may be wrong by a factor of two or more.", "The magnons are from linear spin-wave theory without anisotropy, and the stiffness D of ħω = Dq² is 162 meV Å², the geometric mean of three principal values that run from 130 to 180. That is an exchange stiffness A of 0.18 pJ/m. But the long waves depend too much on distant couplings for that to be given as a value. The higher magnons would be broadened by the electrons' spin flips. The model holds these small moments at a fixed size, so its magnons may be far off.", "The response is on a k-mesh of 640 points, with a smearing of 0.1 eV.", "A metal's distant couplings converge slowly. In our test on 142 metals of up to 16 atoms, by the force theorem, a k-mesh 1.5 times as fine, with the couplings faded out by 36 Å, changed the mean-field temperature by a median 1%. It changed those stiffnesses and magnon speeds that we would give as values by a median 3%, and one in ten by over 14%, and it reversed the order's stability against small turns in 9 of the metals.", "The remaining notes are on the crystal's structure and ground state.", "The magnetic order is undecided, since the lowest states are too close to rank with confidence. DFT often gives a metal weak moments that the real one lacks, so this one's may not be real."]}, "run_times": {"this_property": ["r²SCAN single point (8 atoms, 5×5×5 k-mesh, spin-polarised, light settings): 96 s on 4 vCPUs (AMD EPYC).", "r²SCAN single point with exchange couplings (8 atoms, 640 k-points, spin-polarised): 59 min on 16 vCPUs (Intel Xeon).", "UppASD, classical Heisenberg Monte Carlo temperature scan with the model's ground state and spin waves (2 spins and 844 couplings per cell, supercells of some thousands of spins): 7.9 min on 2 vCPUs (Intel Xeon).", "Together these used 16 vCPU-hours."]}}